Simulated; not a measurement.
{"fragment": "Ta(CH3)(NH3)Cl2", "formula": "TaCH6NCl2", "face": "ε-TaN(10-11)", "about": "Part of a network of reactions for the thermal atomic layer deposition of TaN on itself. The slab was cut from the crystal at rev-vdW-DF2's lattice (a = 5.210, c = 2.913 Å), and is 9.2 Å thick, with its lowest 58% of atoms held and N outermost. In rev-vdW-DF2 it had the lowest surface energy of 12 endings with the film's own formula, of 4 low-index faces that aren't polar, each in its smallest cell. In rev-vdW-DF2's tests of this slab with Cl, CO and an adatom, a finer k-mesh than the energies' moved an energy of adsorption by up to 0.02 eV (0.7%), a wider cell (where the site was the same) by 0.006 eV (0.3%), and more held layers by 0.03 eV (1.1%), where the percentages are of those energies' mean size. Vibrations are taken on a rigid slab, so by the reduced mass the stretch of a bond to one of its N, other than H's, can be a quarter or more too low. The film is taken to be this form of the crystal, though it may grow in another, or be amorphous.", "method": "Plane-wave PAW DFT. rev-vdW-DF2 made the structures and vibrations, from starts that learned potentials proposed, and r²SCAN+rVV10, optB88-vdW and RPBE are single points on those structures. optB88-vdW is close kin to rev-vdW-DF2, so their agreement shows little, and RPBE has no dispersion, so it binds large fragments too weakly. A star marks what is adsorbed. Each fragment is alone in its cell on a clean face, where a film that grows is crowded and rough. Energies are electronic, with no zero-point energy unless they say so. The slab is Ta48N48, with its lowest 56 atoms held, in a cell of 1.12 nm² by 27.5 Å, with a dipole correction. Its k-mesh is 2×2 shifted for structures and 3×3 shifted for energies, which are extrapolated from a Gaussian smearing of 0.2 eV. Each energy had a search for lower electronic states. rev-vdW-DF2's also tested for a magnet, and the other methods have spin only where it found one. Free molecules and solids were relaxed in rev-vdW-DF2 too, in cells and meshes of their own, and each method has one cutoff for them and the slab. Atoms count as bonded within 1.22 times the sum of their covalent radii plus 0.1 Å, and hollows of different stacking aren't told apart. Wavenumbers are with the slab held still, so by the reduced mass the stretch of a bond to one of its atoms is too low, by up to about half where that atom is much the lighter.", "search": "The learned potential PET-MAD relaxed 112 starts, which were made by docking it at random sites. It then tried 96 changes to the lowest. Another learned potential relaxed 144 more starts. DFT relaxed 6 of the proposed structures. Its state came from none of those searches' starts, but from a second search or a saddle's descent.", "known_errors": ["Against 9 binding energies of H, O and small molecules on Ru, Rh and Ir, derived from measurements, the mean absolute error was 0.33 eV (29% of the mean size) in rev-vdW-DF2, 0.49 (43%) in r²SCAN+rVV10, 0.33 (29%) in optB88-vdW and 0.29 (25%) in RPBE. In rev-vdW-DF2, all of them were too strong. RPBE's error is mostly that of NH₃ and two alkanes, which it binds too weakly or not at all. In rev-vdW-DF2, 7 differences between them of over 0.2 eV (0.61 on average) were 25% off, and 100% had the right sign. So rev-vdW-DF2 missed our pass mark (0.2 eV and 25%, with differences under 50% off and 85% right in sign). Trends between faces are barely tested. No measured case had a halogen, a precursor or a large ligand, or was on Mo or a compound.", "In all 26 whole reactions that were checked against tabulated enthalpies (of metal halides, carbonyls and RuO₄), all four methods put the way from the gaseous precursor to the film too far uphill, by a mean 1.6 to 1.9 eV a molecule (47% to 57% of the mean size). Their spread doesn't show this error, and how it's shared among the steps is unknown.", "A random 75 early fragments were searched again, about three times as hard and from another seed. In rev-vdW-DF2 that found a state over 0.1 eV lower (3% of a mean formation energy) in 6 of them, by at most 0.8 eV. The larger ones among them had had about 50 to 65 starts on PET-MAD, where later ones have 112."], "first_starts_that_became_something_else_on_PET-MAD": {"Ta(CH3)(NH3)Cl* + Cl*": 12, "Ta(CH3)Cl2* + NH3*": 4, "Ta(NH3)Cl2* + CH3*": 3, "Ta(CH3)Cl* + NH3* + Cl*": 2, "others": 1}, "formation_energy_eV": {"reaction": "Ta(solid) + CH4(g) + 2 HCl(g) + NH3(g) → Ta(CH3)(NH3)Cl2* + 1.5 H2(g)", "rev-vdW-DF2": -4.85, "r²SCAN+rVV10": -5.31, "optB88-vdW": -5.08, "RPBE": -3.01, "range": "2.30 eV, 50% of their mean size (0.46 eV without RPBE)", "signs": "agree"}, "in_rev-vdW-DF2": {"bonded": "Ta to 2 N and 3 Ta; C to 1 Ta; H to 1 Ta; Cl to 2 Ta", "bonds_to_the_slab_Å": {"Ta1–N(s)": [2.04, 2.17], "Ta1–Ta(s)": [2.91, 2.98, 3.06], "C2–Ta(s)": [2.43], "H5–Ta(s)": [2.08], "Cl6–Ta(s)": [2.53, 2.76]}, "own_bonds_Å": {"Ta1–C2": 2.25, "C2–H5": 1.15, "Ta1–Cl6": 2.89, "Ta1–Cl7": 2.39, "Ta1–N8": 2.35}, "bader_charge_e": 0.04, "bader_charges_e": {"Ta1": 1.84, "C2": -0.54, "Cl6": -0.67, "Cl7": -0.64, "N8": -1.12}, "work_function_eV": {"clean": 4.28, "with_it": 4.16}, "d_band_centre_of_the_bonded_atoms_when_clean_eV": 0.9, "largest_move_of_a_slab_atom_Å": 0.17, "wavenumbers_cm-1": "63 70 91 99 130 134 142 152 160 174 210 233 300 306 330 431 449 597 621 643 747 1221 1256 1309 1441 1573 1589 2476 2905 2990 3264 3354 3390", "poses_and_their_eV_above_it_on_the_structures_mesh": [["Ta to 2 N and 3 Ta; C to 1 Ta; H to 1 Ta; Cl to 2 Ta", 0.0], ["Ta to 2 N and 4 Ta; C to 1 Ta; Cl to 1 Ta (×2)", 0.2], ["Ta to 2 N and 3 Ta; Cl to 1 Ta (×2)", 0.28], ["Ta to 2 N and 3 Ta; Cl to 2 Ta; Cl to 1 Ta", 0.41]], "structure_Å": "Ta1 0.00 0.00 1.16; C2 2.10 -0.42 1.84; H3 1.95 -1.40 2.32; H4 2.41 0.30 2.63; H5 3.06 -0.67 1.26; Cl6 -2.59 1.29 1.21; Cl7 -0.70 -0.75 3.32; N8 0.36 2.06 2.23; H9 1.31 2.44 2.13; H10 0.20 1.85 3.23; H11 -0.29 2.81 1.97; Ta(s) -1.72 0.38 -1.25; Ta(s) 0.26 -2.27 -0.89; N(s) 0.32 0.99 -0.75; Ta(s) 2.39 0.29 -0.46; N(s) -1.24 -1.26 0.14; Ta(s) -2.98 3.09 -0.53"}, "doubts": ["Some of these results are doubtful; see the notes after them."], "notes_on_the_results": {"doubts": ["In DFT 2 of its 6 starts didn't stay whole, and the lowest of those became Ta(CH3)(NH3)Cl* + Cl*, so this minimum may be a high and short-lived one, whose energy is no guide to how strongly the face binds it."]}, "run_times": ["a search for a fragment's poses with the learned potential PET-MAD (107 atoms): 876 s on 16 vCPUs (AMD EPYC).", "relaxations with a learned potential, and not DFT (107 atoms): 39 s on one shared H100.", "rev-vdW-DF2 relaxation of a slab, 7 runs (96 to 107 atoms): 72 to 1,599 s each on 16 vCPUs (AMD EPYC, Intel Xeon).", "rev-vdW-DF2 single point on a slab, with a search for lower electronic states, 3 runs (96 to 107 atoms): 88 to 2,120 s each on 16 vCPUs (AMD EPYC, Intel Xeon).", "r²SCAN+rVV10 single point on a slab, with a search for lower electronic states, 2 runs (96 to 107 atoms): 280 to 747 s each on 16 vCPUs (AMD EPYC, Intel Xeon).", "optB88-vdW single point on a slab, with a search for lower electronic states, 2 runs (96 to 107 atoms): 127 to 218 s each on 16 vCPUs (Intel Xeon).", "RPBE single point on a slab, with a search for lower electronic states, 2 runs (96 to 107 atoms): 103 to 236 s each on 16 vCPUs (Intel Xeon).", "rev-vdW-DF2 force constants of an adsorbate by finite differences in the DFT code, 2 runs (107 atoms): 1,016 to 1,084 s each on 16 vCPUs (AMD EPYC, Intel Xeon)."]}